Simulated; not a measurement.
{"formula": "MnZnGa2", "space_group": "P4/mmm", "property": "optical response and colour of a metal", "method": {"name": "r²SCAN", "program": "dft", "known_error": "In our tests on 21 metals, its reflectance near 633 nm missed the measured one by 4 percentage points in the median, but by 19 to 28 in copper, TiN and AuAl₂, and in an earlier test by 38 in VN."}, "notes": ["The spectrum is that of independent particles, without local fields or spin–orbit coupling. The free electrons' damping isn't calculated, but taken as 0.1 eV. The transitions between bands are smeared by 0.1 eV, and their lifetimes, which would smooth peaks and dips, are left out.", "A reflectance is a flat surface's at normal incidence, and the colour is that of its mirror reflection in daylight. They and ε are means over polarisations. The film is free-standing and has that mean ε, and the sunlight is AM1.5G. The sphere is far smaller than the wavelength, and a value for a range is a mean over photon energy. The dip is the lowest clear local minimum from 390 to 750 nm, and its place is only rough.", "These are the figures of the magnetic order that is given, and can change much with that order. The plasma energy and colour can be far off if the moments are false.", "The lowest plasmon is taken as the first energy at which ε₁ rises through zero with an ε₂ under 2, or under 5 if that zero is sharp. The strongest peak of energy loss can lie far higher. Over 8 eV ε₁ often grazes zero, so the plasmon can be many eV wide, and another zero could have counted. Its energy hasn't been tested against measurement.", "The remaining notes are on the crystal's structure and ground state.", "r²SCAN can give a metal moments that are too large, or that the real one lacks, and can choose the wrong order."], "structure": {"cell": {"a": 3.924, "c": 3.818}, "sites": [["Mn", "1a", 0, 0, 0], ["Zn", "1c", 0.5, 0.5, 0], ["Ga", "2e", 0, 0.5, 0.5]], "relaxed_in": "r²SCAN", "starting_structure": "a calculated one from the Alexandria database"}, "values": {"unscreened_plasma_energy_of_free_electrons_eV": 5.59, "polarisation_of_plasmon_and_onset": "none, as they are those of the mean ε", "lowest_plasmon_eV": 14.72, "interband_onset_eV": null, "reflectance_percent": {"450 nm": 64, "550 nm": 62, "633 nm": 65, "650 nm": 65}, "permittivity_at_633_nm": {"ε1": -5.1, "ε2": 33}, "dip_in_reflectance": {"wavelength_nm": 400, "reflectance_percent": 61}, "interband_ε2": {"0.5 eV": 56, "0.75 eV": 47, "1 eV": 39, "1.25 eV": 36, "1.5 eV": 39, "2 eV": 32, "3 eV": 20, "5 eV": 8.3}, "plasmonic_quality_−ε1/ε2_at_633_nm": 0.15, "colour_CIELAB": {"L*": 83, "a*": 2, "b*": 0, "C*": 2}, "sunlight_absorbed_by_an_opaque_piece_percent": 35, "daylight_through_a_10_nm_film_percent": 14, "width_of_hyperbolic_range_eV": 0.0, "absorption_of_a_small_sphere_in_water_um2_per_um3": {"400 to 700 nm": 9.9, "700 to 1350 nm": 3.6}, "mean_interband_ε2_from_800_to_2500_nm": 42}, "ground_state": {"method": "r²SCAN", "program": "dft", "energy_above_hull_meV_per_atom": 18, "magnetic_order": "antiferromagnetic"}, "notes_on_the_results": {"notes": ["The mean ε₁ first rises through zero at 1.21 eV, but with an ε₂ of 38 that is too damped to count as a plasmon. The lowest zero that is sharp, or has little loss, is the plasmon at 14.72 eV.", "The mean ε₂ of the transitions between bands is already over 1 at 0.3 eV, the lowest energy that is looked at, so no onset is given. A clear window, in which it stays under 1 just above the plasmon, is looked for only where the plasmon lies under 5 eV.", "At 633 nm, depending on the polarisation, it reflects 63% across c and 67% along c, a contrast of 4 points.", "The absorption of a small sphere of it in water has no strong, clear peak between 0.5 and 5 eV, but rises to 53 μm² per μm³ by 5 eV. The sphere's plasmon needs ε₁ near −3.5 and a small ε₂.", "From 1.45 eV to 1.80 eV, ε₁ is negative for one polarisation and positive for another. But to count as hyperbolic it has to be larger in size than ε₂ in both, and no such range is 0.05 eV wide. Within that stretch it comes nearest at 1.60 eV, where ε is 4.7 + 39i across c and −5.4 + 43i along c."]}, "run_times": {"this_property": ["r²SCAN single point with independent-particle optics (8 atoms, 9×9×9 k-mesh, 103 bands, k·p interpolation between the k-points, spin-polarised): 3.1 min on 4 vCPUs (Intel Xeon)."]}}